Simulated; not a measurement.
{"material": "amorphous SiO₂/largely crystalline HfO₂ with an oxide layer of 50% Be and 50% Cs", "family": "dipole layers between amorphous silica and largely crystalline hafnia", "design": {"dopant": "Cs", "codopant": "Be", "share": 50}, "added_cations_1e14_per_cm2": {"Be": 3.63, "Cs": 3.63}, "method": "Learned potentials made this structure. NEP89 quenched the two films, and PET-MAD relaxed them, and then, with every mass set to 25 u, melted the middle of the stack at 5000 K, held it at 3200 K for 4.5 ps, cooled it to 1400 K in 9 ps and then to 100 K, and relaxed it. r²SCAN at 500 eV (PAW, Γ point, dipole correction) then relaxed it for up to 12 steps, towards 0.12 eV/Å. Atoms tagged 0 stayed where the potentials put them, and those tagged 2 moved as one body. The undoped stacks' and crystalline oxides' values were calculated beforehand in the DFT code, with the same PAW files. A threshold shift is the vacuum step of a blank, which is the same stack with a layer of HfO₂, less this stack's.", "check_against_measurements": "This method missed its check: for six elements, differences between mean shifts were 0.32 V off, where 0.25 was allowed and predicting no change gives 0.44. That supports a large change's direction, and not its size. The other quantities are unchecked. No measured shift was compared for Be. No measured shift was compared for Cs.", "limits": "There is no silicon channel, gate metal or fixed charge, and the layer was put at the interface by hand. The potentials have no explicit long-range electrostatics. PET-MAD's energies favour large dipoles more than r²SCAN's do, so it probably exaggerates differences between layers. The slab's free faces can set its gap. The melt's height is fixed by an assumed volume for each oxide, which the added thickness mostly repeats.", "note": "This is one small glass. Its step scatters from glass to glass by 0.6 to 1.2 V, depending on the layer, so only the mean of many is a prediction. A state's shares are as the DFT code divides it among the atoms, and another division would give other shares.", "zero_of_the_shifts": "The blank only adds HfO₂ to HfO₂, which should shift nothing, yet its vacuum step lies 0.26 ± 0.05 V from that of the stack with no layer, for an unknown cause. So the zero of these shifts is unsure by about that much, and those from the blank were mostly more negative than the measured ones.", "threshold_shift_of_all_cells_V": {"mean": -1.373, "standard_error": 0.101, "cells": 124, "mean_from_the_stack_with_no_layer": -1.105}, "r2SCAN": {"vacuum_step_hafnia_less_silica_eV": 0.507, "slab_gap_eV": 3.726, "highest_filled_state_shares": {"Si": 0.0, "O": 0.95, "Hf": 0.05, "Be": 0.0, "Cs": 0.0}, "lowest_empty_state_shares": {"Si": 0.29, "O": 0.67, "Hf": 0.01, "Be": 0.0, "Cs": 0.02}, "threshold_shift_V": -1.774, "largest_force_left_eV_per_angstrom": 0.057, "dopants": {"Be": {"effective_coordination_number": 2.69, "oxygen_bond_angstrom": 1.533, "share_of_its_oxygens_on_Si": 0.45, "share_of_its_oxygens_on_Hf": 0.64}, "Cs": {"effective_coordination_number": 7.37, "oxygen_bond_angstrom": 3.156, "share_of_its_oxygens_on_Si": 0.76, "share_of_its_oxygens_on_Hf": 0.41}}, "Si_O_Si_bridges": 44, "oxygens_on_one_Si": 10, "O_O_bonds": 0}, "structure_from_the_learned_potentials": {"cell_angstrom": [10.5, 10.5, 29.0], "elements": "Si O Si O O O O O O Si O O Si O O O Si O O O Si O O O Si O O O O O Si O Si Si Si Si Si Si O O O O O Si Si O O O Si O O Si O Si Si O O Si O Si O O O O Si O O O O O Si O O O O Hf O O O O Hf O O Hf O Hf Hf O O O O O Hf O Hf O Hf O Hf Hf Hf O Hf O Hf O Hf O Hf O O Hf O O Hf O Hf O O O O O O Hf Hf Hf Hf O O O O Hf O O O O O O O O O Hf O O Be Cs O Be Be O Cs Cs O Be O O O Cs", "tags": "11010110011110111000000011111010111100011100100100101001100110111001000112222112122212121111211211121212221122211211221112111221122222221111221211111111111111", "positions_angstrom": [[9.659, 2.839, 14.738], [6.602, 3.019, 12.527], [9.562, 9.841, 6.527], [2.928, 8.289, 10.183], [8.583, 8.67, 5.918], [8.967, 1.355, 15.179], [9.143, 2.712, 13.088], [3.155, 3.699, 8.082], [9.185, 4.072, 5.822], [0.988, 1.017, 10.516], [1.234, 10.251, 9.514], [1.53, 5.272, 11.985], [7.194, 8.159, 9.804], [2.905, 9.26, 7.814], [3.819, 0.214, 9.853], [5.767, 3.424, 9.978], [2.72, 9.647, 9.318], [1.441, 1.63, 7.517], [7.373, 2.01, 6.001], [2.531, 6.176, 7.532], [7.741, 3.559, 6.453], [5.068, 5.57, 7.811], [2.299, 7.861, 5.591], [6.284, 1.317, 8.273], [8.85, 8.104, 13.899], [1.223, 2.495, 9.792], [7.781, 0.58, 12.392], [4.576, 1.54, 12.08], [9.459, 9.019, 12.643], [8.574, 0.166, 7.543], [7.938, 6.161, 11.888], [7.752, 3.458, 8.108], [4.224, 8.059, 11.148], [6.934, 2.571, 9.214], [5.757, 3.991, 11.501], [7.954, 2.189, 12.125], [7.122, 0.737, 7.016], [2.515, 6.272, 5.914], [0.587, 4.054, 7.537], [8.729, 3.912, 15.688], [7.984, 2.29, 10.455], [3.446, 5.554, 9.913], [2.121, 0.061, 5.613], [1.067, 1.28, 5.948], [8.842, 10.127, 11.606], [4.037, 5.784, 5.437], [10.129, 0.573, 5.614], [0.189, 4.29, 14.141], [3.575, 5.255, 8.366], [0.416, 9.106, 7.038], [4.201, 4.112, 12.102], [7.108, 8.424, 6.617], [3.042, 5.371, 14.02], [5.492, 5.781, 6.251], [1.964, 9.177, 6.488], [8.019, 6.93, 10.449], [7.687, 7.197, 13.158], [1.657, 3.068, 8.254], [7.347, 8.009, 8.177], [3.7, 0.388, 11.481], [8.026, 9.459, 10.36], [6.373, 9.893, 6.458], [5.648, 8.105, 10.348], [3.922, 6.847, 12.167], [3.086, 5.435, 12.36], [0.985, 2.749, 5.239], [1.237, 5.369, 5.366], [10.026, 0.648, 11.119], [6.233, 7.219, 5.985], [6.572, 4.59, 5.925], [0.334, 4.105, 5.936], [2.099, 0.774, 11.706], [8.35, 9.073, 15.091], [2.331, 8.23, 21.94], [0.568, 3.297, 23.755], [4.08, 7.116, 22.227], [5.825, 5.71, 21.741], [0.509, 1.615, 20.082], [2.313, 1.602, 17.961], [7.584, 0.49, 23.692], [5.893, 5.82, 19.628], [4.076, 3.301, 23.754], [0.574, 0.488, 23.698], [4.073, 1.865, 22.229], [5.973, 2.586, 17.742], [0.58, 7.114, 22.234], [9.172, 5.772, 19.453], [7.572, 3.299, 23.751], [0.53, 9.305, 16.644], [9.14, 6.442, 17.575], [0.684, 9.622, 19.202], [4.079, 7.014, 20.086], [9.322, 4.449, 23.328], [8.279, 9.779, 18.044], [4.039, 2.923, 18.348], [2.318, 0.453, 21.744], [9.539, 0.308, 19.625], [9.305, 5.38, 12.058], [7.837, 2.782, 18.428], [2.322, 4.448, 23.329], [2.349, 5.838, 19.574], [5.824, 2.981, 21.934], [0.73, 2.956, 17.778], [4.072, 5.74, 23.695], [0.57, 1.863, 22.226], [4.086, 8.548, 23.755], [9.834, 5.596, 15.941], [0.514, 6.549, 20.012], [5.825, 4.45, 23.323], [7.579, 8.549, 23.753], [5.83, 8.233, 21.932], [2.177, 3.852, 15.062], [1.9, 4.034, 19.021], [9.323, 5.709, 21.748], [2.356, 0.512, 19.667], [3.689, 9.643, 19.474], [9.333, 9.701, 23.324], [9.333, 8.231, 21.94], [9.585, 1.444, 17.855], [2.301, 7.542, 18.033], [5.522, 9.401, 17.339], [0.584, 8.546, 23.761], [5.609, 6.789, 17.958], [4.212, 8.21, 18.329], [9.388, 10.306, 16.354], [7.575, 1.865, 22.222], [5.832, 9.698, 23.324], [7.624, 6.954, 20.098], [3.436, 3.662, 16.572], [5.827, 0.456, 21.741], [7.571, 5.742, 23.701], [7.58, 7.116, 22.228], [4.076, 0.49, 23.697], [2.321, 2.977, 21.943], [9.328, 0.456, 21.737], [2.316, 5.705, 21.745], [0.962, 4.854, 16.676], [4.304, 4.621, 19.323], [3.863, 1.843, 20.082], [7.367, 4.476, 19.367], [0.574, 5.738, 23.705], [2.331, 9.699, 23.329], [7.881, 1.601, 19.965], [9.322, 2.983, 21.935], [6.883, 9.351, 17.797], [5.768, 0.763, 14.888], [9.933, 7.069, 14.531], [0.152, 4.951, 12.699], [1.104, 8.702, 17.966], [0.579, 2.486, 15.701], [2.146, 8.344, 14.36], [0.412, 6.625, 9.593], [9.635, 3.916, 18.626], [3.792, 2.648, 12.748], [6.503, 5.393, 11.754], [2.994, 2.506, 13.955], [4.14, 9.426, 12.11], [5.833, 5.217, 15.379]]}, "structure_after_r2SCAN": {"cell_angstrom": [10.5, 10.5, 29.0], "elements": "Si O Si O O O O O O Si O O Si O O O Si O O O Si O O O Si O O O O O Si O Si Si Si Si Si Si O O O O O Si Si O O O Si O O Si O Si Si O O Si O Si O O O O Si O O O O O Si O O O O Hf O O O O Hf O O Hf O Hf Hf O O O O O Hf O Hf O Hf O Hf Hf Hf O Hf O Hf O Hf O Hf O O Hf O O Hf O Hf O O O O O O Hf Hf Hf Hf O O O O Hf O O O O O O O O O Hf O O Be Cs O Be Be O Cs Cs O Be O O O Cs", "tags": "11010110011110111000000011111010111100011100100100101001100110111001000112222112122212121111211211121212221122211211221112111221122222221111221211111111111111", "positions_angstrom": [[9.647, 3.037, 14.499], [6.612, 3.127, 12.449], [9.562, 9.841, 6.527], [2.89, 8.391, 10.185], [8.583, 8.67, 5.918], [8.896, 1.57, 14.865], [9.208, 2.882, 12.835], [3.155, 3.699, 8.082], [9.185, 4.072, 5.822], [0.967, 1.064, 10.49], [1.186, 10.312, 9.457], [1.453, 5.372, 11.593], [7.165, 8.321, 9.763], [2.905, 9.26, 7.814], [3.774, 0.306, 9.775], [5.747, 3.469, 9.882], [2.674, 9.722, 9.294], [1.441, 1.63, 7.517], [7.373, 2.01, 6.001], [2.531, 6.176, 7.532], [7.741, 3.559, 6.453], [5.068, 5.57, 7.811], [2.299, 7.861, 5.591], [6.284, 1.317, 8.273], [8.818, 8.23, 13.734], [1.232, 2.539, 9.777], [7.756, 0.689, 12.339], [4.562, 1.695, 11.913], [9.404, 9.085, 12.438], [8.574, 0.166, 7.543], [7.915, 6.259, 11.785], [7.752, 3.458, 8.108], [4.242, 8.227, 11.09], [6.909, 2.579, 9.183], [5.768, 4.058, 11.398], [7.952, 2.285, 12.045], [7.122, 0.737, 7.016], [2.515, 6.272, 5.914], [0.587, 4.054, 7.537], [8.689, 4.091, 15.451], [7.963, 2.321, 10.387], [3.408, 5.55, 9.933], [2.121, 0.061, 5.613], [1.067, 1.28, 5.948], [8.789, 10.257, 11.503], [4.037, 5.784, 5.437], [10.129, 0.573, 5.614], [0.156, 4.504, 13.888], [3.575, 5.255, 8.366], [0.416, 9.106, 7.038], [4.215, 4.197, 11.92], [7.108, 8.424, 6.617], [2.913, 5.486, 13.575], [5.492, 5.781, 6.251], [1.964, 9.177, 6.488], [7.995, 7.13, 10.422], [7.652, 7.258, 13.072], [1.657, 3.068, 8.254], [7.347, 8.009, 8.177], [3.694, 0.504, 11.406], [7.958, 9.662, 10.228], [6.373, 9.893, 6.458], [5.607, 8.297, 10.21], [3.996, 6.933, 11.975], [3.058, 5.539, 11.864], [0.985, 2.749, 5.239], [1.237, 5.369, 5.366], [9.995, 0.755, 11.052], [6.233, 7.219, 5.985], [6.572, 4.59, 5.925], [0.334, 4.105, 5.936], [2.082, 0.78, 11.654], [8.283, 9.236, 14.861], [2.319, 8.598, 21.495], [0.556, 3.665, 23.31], [4.068, 7.485, 21.782], [5.813, 6.078, 21.296], [0.499, 1.978, 19.588], [2.361, 1.906, 17.525], [7.572, 0.858, 23.247], [5.89, 6.18, 19.191], [4.064, 3.669, 23.308], [0.562, 0.856, 23.253], [4.061, 2.234, 21.783], [5.959, 2.915, 17.348], [0.568, 7.482, 21.788], [9.154, 6.108, 19.057], [7.56, 3.668, 23.306], [0.519, 9.62, 16.239], [9.141, 6.781, 17.194], [0.666, 9.955, 18.792], [4.057, 7.363, 19.635], [9.31, 4.817, 22.883], [8.247, 10.027, 17.73], [4.028, 3.271, 17.949], [2.306, 0.821, 21.298], [9.493, 0.619, 19.226], [9.278, 5.478, 11.838], [7.824, 3.123, 17.988], [2.31, 4.817, 22.883], [2.346, 6.14, 19.149], [5.812, 3.349, 21.488], [0.701, 3.178, 17.521], [4.06, 6.108, 23.249], [0.558, 2.231, 21.781], [4.074, 8.917, 23.31], [9.842, 5.766, 15.677], [0.517, 6.88, 19.563], [5.813, 4.818, 22.877], [7.567, 8.917, 23.308], [5.818, 8.601, 21.486], [2.164, 4.069, 14.749], [1.936, 4.307, 18.657], [9.311, 6.077, 21.302], [2.364, 0.829, 19.239], [3.696, 9.971, 19.062], [9.321, 10.07, 22.879], [9.321, 8.599, 21.495], [9.516, 1.728, 17.471], [2.28, 7.894, 17.564], [5.512, 9.73, 16.923], [0.572, 8.914, 23.315], [5.621, 7.156, 17.52], [4.181, 8.546, 17.9], [9.339, 10.548, 16.032], [7.563, 2.233, 21.777], [5.821, 10.067, 22.878], [7.611, 7.314, 19.665], [3.547, 4.015, 16.151], [5.815, 0.825, 21.296], [7.559, 6.11, 23.255], [7.568, 7.484, 21.782], [4.064, 0.858, 23.252], [2.309, 3.345, 21.498], [9.316, 0.824, 21.292], [2.304, 6.073, 21.3], [1.006, 5.083, 16.363], [4.305, 4.977, 18.9], [3.85, 2.174, 19.662], [7.345, 4.839, 18.894], [0.562, 6.106, 23.26], [2.319, 10.067, 22.884], [7.873, 1.967, 19.549], [9.31, 3.352, 21.49], [6.869, 9.573, 17.402], [5.584, 1.174, 14.802], [9.965, 7.249, 14.296], [0.149, 5.083, 12.43], [1.081, 9.023, 17.565], [0.545, 2.692, 15.434], [2.175, 8.461, 14.178], [0.235, 6.782, 9.414], [9.627, 4.257, 18.24], [3.75, 2.8, 12.567], [6.506, 5.472, 11.571], [2.879, 2.599, 13.706], [4.193, 9.572, 12.052], [5.764, 5.586, 15.016]]}, "run_times": ["melt and quench of 2 cells with the learned potential PET-MAD, 64 runs (158 atoms): 2,095 to 4,221 s each on 4 vCPUs (AMD EPYC, Intel Xeon).", "r²SCAN relaxation, 125 runs (158 atoms): 93 to 1,151 s each on 16 vCPUs (AMD EPYC, Intel Xeon).", "HSE06 single point, 4 runs (158 atoms): 336 to 896 s each on 16 vCPUs (AMD EPYC, Intel Xeon)."]}